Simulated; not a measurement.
{"formula": "Pd5PtCu6", "space_group": "C2/m", "property": "Bader charges", "method": {"name": "r²SCAN, with Bader's analysis of the density", "program": "our DFT code", "known_error": "In our tests on over 100 crystals, our DFT code's and VASP's mean charges of an element differed by 0.01 e in the median, and by about 0.3 e at most, in perchlorates, where our DFT code's match a calculation with all the electrons."}, "notes": ["Sites are numbered by element in the order of the structure's list, and are given only where an element's atoms differ by 0.05 e or more.", "A Bader charge is not an oxidation state: in a salt it's usually smaller, and in an alloy it also counts how the atoms share the space.", "Our own script averages the atoms' charges, and gives any maximum of the density on a bond between two like atoms of a non-metal or metalloid to those atoms.", "Electrons between the atoms, as in an electride, count as an atom's unless the density has a maximum there.", "The values leave out spin–orbit coupling."], "caution": "The crystal's structure or ground state is in some doubt; see the notes after the results.", "values": {"mean_charges_e": {"Pd": -0.19, "Pt": -0.47, "Cu": 0.24}, "charges_of_unlike_sites_e": {"Pd1": -0.22, "Pd2": -0.22, "Pd3": -0.15}, "mean_basin_volumes_Å3": {"Pd": 15.0, "Pt": 17.1, "Cu": 11.5}}, "structure": {"cell": {"a": 4.691, "b": 8.125, "c": 8.586, "beta": 100.53}, "sites": [["Pd", "2a", 0, 0, 0], ["Pd", "4g", 0, 0.3331, 0], ["Pd", "4h", 0, 0.1667, 0.5], ["Pt", "2d", 0, 0.5, 0.5], ["Cu", "4i", 0.2527, 0, 0.7506], ["Cu", "8j", 0.2493, 0.3344, 0.7506]], "relaxed_in": "r²SCAN", "starting_structure": "a calculated one from the Alexandria database"}, "ground_state": {"method": "r²SCAN", "program": "our DFT code", "energy_above_hull_meV_per_atom": 33, "magnetic_order": "none"}, "notes_on_the_results": {"notes": ["The remaining notes are on the crystal's structure and ground state.", "Another structure of this formula, one from Alexandria in space group Cmmm, lies 28 meV per atom below the crystal."]}, "run_times": {"this_property": ["Our DFT code, r²SCAN single point with Bader charges (12 atoms, 540 k-points): 13 s on 16 vCPUs (AMD EPYC)."]}}